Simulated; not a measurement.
{"formula": "La4GeSe2S", "space_group": "Imma", "property": "Bader charges", "method": {"name": "r²SCAN+rVV10, with Bader's analysis of the density", "program": "our DFT code", "known_error": "In our tests on over 100 crystals, our DFT code's and VASP's mean charges of an element differed by 0.01 e in the median, and by about 0.3 e at most, in perchlorates, where our DFT code's match a calculation with all the electrons."}, "notes": ["A Bader charge is not an oxidation state: in a salt it's usually smaller, and in an alloy it also counts how the atoms share the space.", "Our own script averages the atoms' charges, and gives any maximum of the density on a bond between two like atoms of a non-metal or metalloid to those atoms.", "Electrons between the atoms, as in an electride, count as an atom's unless the density has a maximum there."], "values": {"mean_charges_e": {"La": 1.58, "Ge": -1.91, "Se": -1.45, "S": -1.53}, "mean_basin_volumes_Å3": {"La": 23.4, "Ge": 35.0, "Se": 33.5, "S": 29.7}}, "structure": {"cell": {"a": 8.592, "b": 8.62, "c": 12.167}, "sites": [["La", "8h", 0, 0.0073, 0.7542], ["La", "8i", 0.2441, 0.25, 0.9967], ["Ge", "4a", 0, 0, 0], ["Se", "4b", 0, 0, 0.5], ["Se", "4c", 0.25, 0.25, 0.25], ["S", "4d", 0.25, 0.25, 0.75]], "relaxed_in": "r²SCAN+rVV10", "starting_structure": "a calculated one from the Alexandria database"}, "ground_state": {"method": "r²SCAN+rVV10", "program": "our DFT code", "energy_above_hull_meV_per_atom": 9, "magnetic_order": "none"}, "run_times": {"this_property": ["Our DFT code, r²SCAN+rVV10 single point with Bader charges (16 atoms, 192 k-points): 26 s on 16 vCPUs (AMD EPYC)."]}}